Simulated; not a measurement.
{"formula": "RbTcBr5", "space_group": "C2/c", "property": "magnetic ground state among collinear orders", "method": {"name": "r²SCAN+rVV10", "program": "dft", "known_error": "On insulators without a U in our tests, it told rightly whether a magnet has a net moment or is an antiferromagnet in 124 of 135, missed measured ordered moments by 0.4 μB on average, and gave an order to 9 of 22 that really have none. Its competing phases and elements may have used any of our builds. Put on one zero, their energies agreed within 0.13 meV per atom in nine of ten, but about one magnetic run in fifty ended in another state."}, "notes": ["The moments are spins alone, and a site's is that within a sphere whose radius is about 0.4 of its atom's shortest bond. That holds only a third to three quarters of a 4d or 5d ion's spin.", "A label such as Br2 counts that element's sites, in the structure's order.", "Without a U, the gap in r²SCAN+rVV10 of a compound with moments on an open d shell can be several times too narrow."], "caution": "Some of these results are doubtful; see the notes after them.", "structure": {"cell": {"a": 13.506, "b": 7.768, "c": 9.916, "beta": 111.72}, "sites": [["Rb", "4e", 0, 0.4857, 0.25], ["Tc", "4a", 0, 0, 0], ["Br", "4e", 0, 0.9113, 0.25], ["Br", "8f", 0.1338, 0.2325, 0.536], ["Br", "8f", 0.1463, 0.2138, 0.1073]], "relaxed_in": "r²SCAN+rVV10", "starting_structure": "a calculated one from the Alexandria database"}, "values": {"magnetic_order": "antiferromagnetic", "kind_of_order_is_decided_in_this_method": true, "net_moment_μB_per_formula_unit": 0.0, "site_moments_μB": {"Tc": [2.11, -2.11], "Br2": [0.06, -0.06], "Br3": [0.06, -0.06]}, "list_of_orders": [{"order": "the ground state's order (spins opposed in none of the Tc–Tc pairs at 4.95 Å and 2/3 at 7.79 Å)", "energy_meV_per_magnetic_atom": -3.1}, {"order": "spins opposed in half of the Tc–Tc pairs at 4.95 Å and 2/3 at 7.79 Å", "energy_meV_per_magnetic_atom": -0.3}, {"order": "parallel spins", "energy_meV_per_magnetic_atom": 0}, {"order": "spins opposed in half of the Tc–Tc pairs at 4.95 Å and 1/3 at 7.79 Å", "energy_meV_per_magnetic_atom": 0.3}, {"order": "spins opposed in all of the Tc–Tc pairs at 4.95 Å and 2/3 at 7.79 Å", "energy_meV_per_magnetic_atom": 0.7}]}, "ground_state": {"method": "r²SCAN+rVV10", "program": "dft", "energy_above_hull_meV_per_atom": 123}, "notes_on_the_results": {"notes": ["By their coarse meshes of k-points, the list's energies can be several meV off.", "Spins are parallel out to 4.96 Å, and opposed in 4/5 of the Tc–Tc pairs at 7.78 Å and in none at 9.22 Å. The spins form alternating (100) layers, 6.3 Å apart. The pairs that Br bridges at over 140° are Tc–Br–Tc at 4.96 Å (149°), all parallel.", "This is the lowest state found from 14 collinear starts. The list's distances and energies, per Tc, are from rougher runs with fewer k-points, on the structure relaxed from parallel spins. With the two compared states relaxed and with the full k-points, this state lies 3.3 meV per Tc below parallel spins. The list leaves out further states, from +1.8 up."]}}